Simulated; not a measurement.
{"formula": "PbFeNpO6", "space_group": "P-31c", "property": "magnetic ground state among collinear orders", "method": {"name": "r²SCAN+U (U = 2.5 eV on Fe and 1 eV on Np)", "program": "dft", "known_error": "On oxides and halides with a U in our tests, it told rightly whether a magnet has a net moment or is an antiferromagnet in 158 of 184, missed measured ordered moments by 0.3 μB on average, and gave an order to 10 of 11 that really have none."}, "notes": ["The moments are spins alone, and a site's is that within a sphere whose radius is about 0.4 of its atom's shortest bond.", "The values with spin–orbit coupling rest on a further run, with no atom moved and the spins started along c. All the others leave it out.", "In our tests on oxides, the gap in r²SCAN with a U missed measured ones by 0.5 eV on average, and was about as often too wide as too narrow.", "With spin–orbit coupling a gap in r²SCAN+U is usually too narrow, so it needn't be nearer the real one than the gap without.", "The nearest spins form triangles, whose three spins can't all be opposed. So a non-collinear order, which this search leaves out, may be lower."], "caution": "Some of these results are doubtful; see the notes after them.", "structure": {"cell": {"a": 5.389, "c": 10.619}, "sites": [["Pb", "2b", 0, 0, 0], ["Fe", "2c", "1/3", "2/3", 0.25], ["Np", "2d", "2/3", "1/3", 0.25], ["O", "12i", 0.002, 0.3727, 0.6471]], "relaxed_in": "r²SCAN+U (U = 2.5 eV on Fe and 1 eV on Np)", "starting_structure": "a calculated one from the Alexandria database"}, "values": {"magnetic_order": "antiferromagnetic", "kind_of_order_is_decided_in_this_method": true, "net_moment_μB_per_formula_unit": 0.0, "site_moments_μB": {"Fe": [3.96, -3.96], "O": [0.1, -0.1]}, "with_spin_orbit": {"sizes_of_spin_moments_μB": {"Fe": 3.96}}, "without_it_on_the_same_k_points": {"sizes_of_spin_moments_μB": {"Fe": 3.96}}, "list_of_orders": [{"order": "the ground state's order (spins opposed in 2/3 of the Fe–Fe pairs at 5.39 Å and 1/3 at 6.15 Å)", "energy_meV_per_magnetic_atom": -6.8}, {"order": "spins opposed in 2/3 of the Fe–Fe pairs at 5.39 Å and half at 6.15 Å", "energy_meV_per_magnetic_atom": -5.8}, {"order": "spins opposed in 2/3 of the Fe–Fe pairs at 5.39 Å and 2/3 at 6.15 Å", "energy_meV_per_magnetic_atom": -4.7}, {"order": "spins opposed in none of the Fe–Fe pairs at 5.39 Å and all at 6.15 Å", "energy_meV_per_magnetic_atom": -2.2}, {"order": "parallel spins", "energy_meV_per_magnetic_atom": 0}]}, "ground_state": {"method": "r²SCAN+U", "program": "dft", "energy_above_hull_meV_per_atom": 126}, "notes_on_the_results": {"notes": ["By their coarse meshes of k-points, the list's energies can be several meV off.", "Spins are opposed in 2/3 of the Fe–Fe pairs at 5.39 Å and in 1/3 at 6.15 Å. The spins form (100) layers 1.6 to 3.1 Å apart, two up and two down.", "This is the lowest state found from seven collinear starts. The list's distances and energies, per Fe, are from rougher runs with fewer k-points, on the structure relaxed from parallel spins. With the full k-points, and relaxed only where that promised a gain, this state lies 6.8 meV per Fe below parallel spins. Relaxing this order promised next to no gain, so its structure is the one to which the parallel start relaxed. The list leaves out further states, from −1.1 up.", "The ground state's band edges weren't searched for again with spin–orbit coupling, so its gap with that may be too wide."]}}